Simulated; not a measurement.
{"material": "amorphous Ti₄₃Zr₃₀Si₂₇", "nominal_atomic_percent": {"Si": 27.0, "Ti": 43.0, "Zr": 30.0}, "how_its_cells_were_made": "The learned potential PET-MAD-S 1.6 cooled 6 melts of about 100 atoms (starting temperature 2300 to 2600 K) at 25 to 28 K/ps, with its pressure corrected to DFT's, to 45% of their starting temperature, and then to 300 K in a few ps. VASP, in r²SCAN at one k-point, without spin, then relaxed each glass's atoms and volume at 0 K. So fast a quench leaves more disorder than a real glass has, and the composition may really crystallise or unmix.", "cell": "Number 4 of 6. One cell's values scatter about the glass's.", "atoms_in_the_cell": {"Si": 27, "Ti": 43, "Zr": 30}, "structure": {"method": "A learned potential's quench, relaxed in r²SCAN by VASP.", "cubic_cell_side_angstrom": 12.148, "positions_angstrom": {"Si": [[6.98, 5.18, 5.8], [6.36, 9.68, 4.84], [2.75, 9.63, 2.19], [3.02, 4.29, 6.12], [0.55, 0.13, 3.57], [8.94, 0.48, 4.28], [9.95, 10.85, 8.39], [6.67, 11.34, 1.41], [4.86, 9.68, 10.09], [7.15, 0.94, 6.35], [3.88, 12.12, 5.23], [10.14, 8.92, 4.89], [0.59, 1.75, 7.81], [9.28, 7.1, 10.09], [10.07, 3.99, 7.89], [11.66, 11.95, 11.16], [0.43, 3.97, 11.95], [10.81, 9.76, 1.23], [1.1, 8.35, 9.2], [0.32, 6.71, 2.65], [7.59, 7.75, 2.1], [5.29, 1.61, 8.13], [1.69, 8.39, 5.59], [5.28, 7.48, 4.27], [2.86, 0.8, 0.34], [5.98, 2.73, 2.98], [6.91, 4.41, 10.11]], "Ti": [[0.89, 11.34, 1.09], [5.86, 3.87, 0.55], [11.75, 6.89, 5.22], [7.85, 2.15, 11.01], [8.1, 5.79, 8.07], [7.95, 7.53, 4.67], [10.65, 0.1, 2.16], [0.06, 3.88, 9.42], [5.18, 2.59, 10.44], [4.26, 5.3, 10.73], [2.84, 7.33, 3.29], [8.94, 8.54, 0.03], [1.61, 11.03, 5.67], [3.95, 0.26, 9.95], [11.19, 6.3, 8.46], [4.26, 10.79, 0.46], [3.6, 6.85, 6.02], [6.18, 0.07, 3.91], [6.28, 11.72, 10.97], [3.09, 12.12, 2.86], [3.79, 9.6, 4.82], [1.27, 1.46, 10.41], [6.42, 9.08, 0.15], [11.83, 9.12, 6.97], [2.88, 9.62, 7.72], [0.14, 3.99, 6.58], [2.91, 3.26, 11.72], [9.58, 4.36, 10.3], [2.87, 0.42, 7.59], [10.04, 7.4, 2.66], [3.76, 7.52, 9.07], [3.56, 2.96, 2.41], [3.83, 8.0, 12.15], [9.73, 1.81, 6.47], [7.66, 0.4, 8.84], [10.82, 2.33, 3.99], [5.35, 9.3, 2.52], [10.97, 4.55, 2.28], [7.66, 3.04, 7.88], [1.55, 6.14, 10.6], [7.77, 2.78, 4.78], [5.33, 1.29, 0.85], [4.84, 4.9, 4.16]], "Zr": [[0.27, 9.51, 3.5], [5.31, 6.38, 1.67], [10.56, 2.2, 0.07], [2.13, 10.4, 10.73], [1.4, 4.6, 4.03], [4.88, 2.37, 5.58], [11.15, 11.74, 5.75], [8.58, 10.17, 2.92], [0.99, 2.21, 1.87], [1.76, 1.84, 5.24], [2.84, 3.26, 8.62], [7.73, 9.63, 9.43], [11.03, 9.29, 10.42], [1.66, 6.22, 7.61], [5.48, 11.09, 7.32], [0.54, 11.23, 8.57], [2.28, 5.4, 1.21], [5.2, 4.93, 7.88], [9.01, 11.56, 11.74], [8.21, 5.71, 0.27], [0.98, 8.31, 0.56], [9.71, 4.87, 5.36], [6.06, 7.89, 6.96], [8.34, 10.63, 6.2], [6.42, 7.07, 10.26], [11.09, 6.27, 12.07], [10.39, 1.46, 9.3], [7.87, 4.93, 3.01], [9.39, 8.12, 7.44], [8.14, 1.57, 1.89]]}}, "density": {"method": "The volume that VASP's r²SCAN gave after the learned potential's quench.", "known_error": "Against 31 measured amorphous metals it was 3% high on average, and its root-mean-square error in a change was 9%.", "g_per_cm3": 5.14}, "resistivity": {"method": "Calculated by the Kubo–Greenwood formula, in r²SCAN without spin, by our plane-wave PAW DFT code, at 500 eV on a shifted 3×3×3 mesh. The formula's delta function is broadened to a half-width of 0.1 eV at 1/e of its height. The conductivity is averaged over the axes. The structure is VASP's relaxed one, with no thermal motion, so the temperature enters only by the Fermi function. Spin–orbit coupling, localisation beyond the cell, and a real sample's impurities, voids and surfaces are left out.", "known_error": "It narrowly missed our bar on 93 measured amorphous metals with under 40% of Mn, Fe and Co. It was about 10% low on average, and the root-mean-square error of the logarithm was 26% (32% among films), against 53% for one constant. By a split made afterwards, the 71 that are based on transition metals give 21% against 28%, with 83% of clearly different pairs in the right order, where our bar is 85%. All ten that measure over 300 µΩ cm came out at 0.4 to 0.7 of that. Only one of the 93 held nitrogen, and none was a boride or phosphide of an early transition metal.", "cautions": ["Some of these results are doubtful; see the notes after them."], "at_300_k_microohm_cm": 206.0, "at_other_broadenings_microohm_cm": {"0.05 eV": 218.0, "0.2 eV": 195.0, "0.4 eV": 182.0}, "notes_on_the_results": {"cautions": ["In this cell, the program found no broadening at which the conductivity is level at 300 K.", "The ten checked alloys that were calculated at over 200 µΩ cm came out at 0.5 to 1.4 of their measured values, and mostly too low."]}}, "density_of_states": {"method": "Our sums over the same levels, in r²SCAN without spin, by our plane-wave PAW DFT code, each broadened by exp(−x²/s²) with s = 0.15 eV, and counting both spins.", "known_error": "It wasn't checked against measurements. A measured Sommerfeld coefficient is larger than the bare one, by the electrons' coupling to vibrations and spins.", "at_the_fermi_level_per_ev_and_atom": 0.92}, "run_times": ["r²SCAN ground state and Kubo–Greenwood sums in our DFT code (100 atoms): 262 s on 16 vCPUs (AMD EPYC)."]}